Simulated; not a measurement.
{"formula": "Gd3CdAlS7", "space_group": "P6_3", "property": "orbital make-up of the electronic states", "method": {"name": "r²SCAN, with Löwdin's projections of the states", "program": "our DFT code", "known_error": "In our tests on 61 crystals, our DFT code and VASP agreed within 0.05 eV on a centre and 1 point on a share nine times in ten, but another choice of orbitals often changes a share by 10 to 60% of itself, and typically moves a centre by 0.1 eV, or by 0.3 for an early metal's d and 0.7 for a metal's p."}, "notes": ["Our DFT code projects the states on free atoms' orbitals, made orthogonal by Löwdin's method, and our own script averages over energy, so counts and shares are approximate.", "A shell's centre is the mean energy of the middle 80% of its filled states, over all its element's atoms, and its marks are the means around their 10% and 90% points. Its count includes its share of the bonds, so a formally empty shell has one too.", "In our tests against measurement (in arXiv:1505.05245 and arXiv:2007.11150), r²SCAN put the d states of Zn and Cd 1.6 to 3.2 eV too high.", "r²SCAN puts Gd's filled 4f states about 3 eV too high, and its empty ones too low.", "Energies are from the valence-band top, and states are counted down to −12 eV, or −17 for Gd 5d, Cd 4d, Al 3p and S 3p. A shell may have gaps between its marks, so its centre is a mean and needn't be a level. Weight in a distant band can pull a mark far out, and the centre too.", "The shares of the highest filled and the lowest empty state are means over any states that are degenerate with them. Those within 0.3 eV can differ, since a flatter band nearby can outweigh that state.", "The rest of the states lies in shells that aren't named, such as most elements' outer s, or in no orbital, as between the atoms. Most metals' empty p shells aren't projected on, so their neighbours' counts and shares take in part of that weight.", "The d shell of Gd is wide enough to take in part of the neighbours' states, so its weight in the filled states can be too high.", "These states are calculated without spin–orbit coupling, which would split Gd 4f.", "The remaining notes are on the crystal's structure and ground state.", "The gap in r²SCAN is typically 20 to 30% too narrow, by our tests.", "r²SCAN can choose the wrong magnetic order, or give one to a crystal that really has none."], "caution": "The crystal's structure or ground state is in some doubt; see the notes after the results.", "structure": {"cell": {"a": 9.806, "c": 6.263}, "sites": [["Gd", "6c", 0.1525, 0.3818, 0], ["Cd", "2a", 0, 0, 0.316], ["Al", "2b", "1/3", "2/3", 0.4234], ["S", "2b", "1/3", "2/3", 0.7835], ["S", "6c", 0.0957, 0.5734, 0.2683], ["S", "6c", 0.1104, 0.2556, 0.5837]], "relaxed_in": "r²SCAN", "starting_structure": "a calculated one from the Materials Project"}, "values": {"filled_shells": {"Gd 5d": {"electrons_per_atom": 1.7, "centre_eV": null, "lower_mark_eV": null, "upper_mark_eV": -0.9}, "Gd 4f": {"electrons_per_atom": 7.1, "centre_eV": -4.46, "lower_mark_eV": -4.5, "upper_mark_eV": -4.4}, "Cd 4d": {"electrons_per_atom": 10.0, "centre_eV": -7.94, "lower_mark_eV": -8.2, "upper_mark_eV": -7.5}, "Al 3p": {"electrons_per_atom": 1.6, "centre_eV": null, "lower_mark_eV": null, "upper_mark_eV": -1.6}, "S 3p": {"electrons_per_atom": 4.8, "centre_eV": -1.98, "lower_mark_eV": -4.0, "upper_mark_eV": -0.5}}, "shares_within_0.3_eV_of_the_valence_band_top_percent": {"S 3p": 90, "Gd 5d": 3, "Cd 4d": 2, "Gd 4f": 2, "the rest": 3}, "shares_within_0.3_eV_of_the_conduction_band_bottom_percent": {"Gd 4f": 95, "Gd 5d": 2, "S 3p": 1, "the rest": 2}, "shares_of_the_highest_filled_state_percent": {"S 3p": 93, "Gd 4f": 2, "Gd 5d": 2, "Cd 4d": 1, "the rest": 2}, "shares_of_the_lowest_empty_state_percent": {"Gd 4f": 76, "Gd 5d": 8, "S 3p": 3, "the rest": 12}}, "ground_state": {"method": "r²SCAN", "program": "our DFT code", "energy_above_hull_meV_per_atom": 46, "magnetic_order": "antiferromagnetic", "kind_of_order_is_decided_in_this_method": false}, "notes_on_the_results": {"notes": ["Part of Gd 5d lies far down, among the s bands, which pull its lower mark down to −11.8 eV, and can pull its centre too, which comes out at −3.41 eV, so neither is given as a value.", "Part of Al 3p lies far down, among the s bands, which pull its lower mark down to −12.0 eV, and can pull its centre too, which comes out at −6.39 eV, so neither is given as a value.", "The remaining notes are on the crystal's structure and ground state.", "The magnetic order is undecided, since the lowest states are too close to rank with confidence."]}, "run_times": {"this_property": ["Our DFT code, r²SCAN single point with density of states (24 atoms, 36 k-points, 441-point k-mesh for the density of states, spin-polarised): 20 min on 16 vCPUs (AMD EPYC)."]}}